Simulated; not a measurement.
{"formula": "Nb3Ni2Si", "space_group": "Fd-3m", "property": "core-level shift in X-ray photoemission", "of": {"line": "Ni 2p", "reference": "NiAl, in space group 221"}, "method": {"name": "r²SCAN without spin–orbit coupling, with a core electron lifted to the Fermi level on one atom in a supercell of 24 atoms, and the valence electrons relaxed (ΔSCF). Our own script subtracts the reference crystal's result", "program": "VASP 6.6.1", "known_error": "In our tests on 43 lines of metals it missed the measured shifts by 0.3 eV on average, and Pd's and Pt's in intermetallics were about 0.6 too high."}, "notes": ["A positive shift is a higher binding energy than the reference's. The initial-state part is from the level's depth in the ground state, and the screening part is positive where the hole is screened less well than in the reference. Satellites, vibrations and surfaces are left out.", "The level's depth is from the crystal's own cell, and the screening part from two runs of the supercell with the same settings, with the hole and without. There the hole's atom is a species of its own, and the others may have softer PAW files.", "The reference was calculated at its measured structure."], "structure": {"origin_choice": 2, "cell": {"a": 11.153}, "sites": [["Nb", "48f", 0.4212, 0.125, 0.125], ["Ni", "32e", 0.2071, 0.2071, 0.2071], ["Si", "16c", 0, 0, 0]], "relaxed_in": "r²SCAN", "starting_structure": "a calculated one from the Materials Project"}, "values": {"binding_energy_from_the_fermi_level_eV": 852.84, "binding_energy_shift_eV": 0.04, "initial_state_part_eV": 0.31, "screening_part_eV": -0.27, "counted_from": "the Fermi level", "reference_counted_from": "the Fermi level"}, "ground_state": {"method": "r²SCAN", "program": "our DFT code", "energy_above_hull_meV_per_atom": 56, "magnetic_order": "none"}, "run_times": {"this_property": ["VASP, r²SCAN ground state with its core levels, 2 runs: 33 s (2 atoms, 8,788 k-points) and 12 min (24 atoms, 7×7×7 k-mesh) on 16 vCPUs.", "VASP, r²SCAN ΔSCF core-level binding energy from a ground state and a core-hole run, 2 runs (4×4×4 k-mesh): 3.7 min (32 atoms) and 5.8 min (24 atoms) on 16 vCPUs (AMD EPYC).", "Together these used 5.9 vCPU-hours.", "Its runs, timed or not, include those on its reference."]}}